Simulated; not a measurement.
{"formula": "Zn2TeSe", "space_group": "I-42d", "property": "point defect", "of": {"defect": "interstitial Se"}, "method": {"name": "HSE06 supercell at one k-point, with the atoms held where r²SCAN+rVV10 left them after a search in PBEsol, and corrected for its size", "program": "VASP 6.6.1, with our DFT code for the band gap and the permittivities, and pydefect 0.10.1 for the correction", "known_error": "This sort of defect wasn't checked systematically, but donors' levels deeper than 0.1 eV were 0.3 eV from measured ones on average, and anion vacancies' 0.5 eV."}, "notes": ["Charges from +2 to −2 were calculated, in a supercell of 48 atoms whose images lie 11.0 Å apart. There, at one mean-value k-point, away from Γ, VASP relaxed 16 defect structures with PBEsol, and then, with r²SCAN+rVV10, the best at each charge that the defect held. A relaxation stops, often at its first step in the second functional, once it is predicted to gain under 4 meV more in the first or 8 meV in the second, and that gain is counted. One that runs out of steps may have up to 50 meV left. The size correction (after Kumagai and Oba) uses a static permittivity of 10.0.", "Only its likeliest places were calculated, so a lower one may have been missed. Only the nearest neighbours are listed, so longer bonds may be left out.", "The remaining notes are on the crystal's structure and ground state.", "The gap in r²SCAN+rVV10 is typically 20 to 30% too narrow, by our tests.", "With spin–orbit coupling a gap in r²SCAN+rVV10 is usually too narrow, so it needn't be nearer the real one than the gap without."], "caution": "Some of these results are doubtful; see the notes after them.", "values": {"host_band_gap_eV": 2.28, "stable_charges": [2, 0], "transition_levels": [{"charges": "+2/0", "above_valence_band_eV": 0.24, "below_conduction_band_eV": 2.04}]}, "structure": {"cell": {"a": 5.861, "c": 11.712}, "sites": [["Zn", "8d", 0.274, 0.25, 0.125], ["Te", "4a", 0, 0, 0], ["Se", "4b", 0, 0, 0.5]], "relaxed_in": "r²SCAN+rVV10", "starting_structure": "a calculated one from the Alexandria database"}, "ground_state": {"method": "r²SCAN+rVV10", "program": "our DFT code", "energy_above_hull_meV_per_atom": 14, "magnetic_order": "none"}, "notes_on_the_results": {"notes": ["VASP then ran HSE06 on six of the defect's structures and on the perfect cell, with the atoms held. Those are the states that were stable in r²SCAN or might become so, and the hybrid hasn't tested any other charge. The valence-band top is the perfect cell's highest level, moved by r²SCAN's step from its k-point to the true top, and the gap of 2.3 eV is HSE06's by our DFT code. These values leave out spin–orbit coupling, which narrows the ground state's gap by 0.19 eV.", "As the Fermi level rises through the gap, the defect's charge goes from +2 to 0. (+2/0) lies 0.24 eV above the valence-band top and 2.04 eV below the conduction-band bottom. It takes more than one electron at once (negative U), and there the charge +1 lies 0.14 eV higher. No negative state was found to be stable in the gap (though the crossing (0/−2) lies only 0.22 eV inside the conduction band).", "Counting from the valence-band top, the study from r²SCAN+rVV10's energies, in the same gap, has (+2/0) at 0.17 eV.", "At a charge of 0, it has 1 Se at 2.33 Å and 2 Zn at 2.38 to 2.43 Å, and one Se atom has moved 1.2 Å away from it. At a charge of +2, it has 1 Zn at 2.40 Å and 2 Te at 2.58 Å, and one Zn atom has moved 1.0 Å away from it.", "That near the valence-band top, and at so high a charge, (+2/0) may not lie in the gap at all, given the error of the correction for the cell's size.", "The remaining notes are on the crystal's structure and ground state.", "An estimate puts this formula's other structure higher. It rests on a stored DFT result in our DFT code's r²SCAN, shifted by a fit to the scale of our DFT code's r²SCAN+rVV10. Only the shift depends on a structure that a learned potential relaxed."]}, "run_times": {"this_property": ["Our DFT code, r²SCAN single point, 2 runs (8 atoms): 8 s (75 k-points) and 12 s (200 k-points) on 4 vCPUs (AMD EPYC).", "Our DFT code, r²SCAN single point with band energies, 3 runs (8 atoms): from 9 s (75 k-points, bands at 13 k-points) to 35 s (75 k-points, bands at 49 k-points) on 4 vCPUs, summing to 61 s.", "Our DFT code, HSE06 single point with band energies (8 atoms, 75 k-points, bands at 1 k-point): 37 s on 16 vCPUs (AMD EPYC).", "Our DFT code, r²SCAN DFPT Γ-point phonons, permittivity and Born charges with their ground state (8 atoms, 75 k-points, 7×7×7 k-mesh for the density and further k-points of its own for the field's response): 44 s on 16 vCPUs (AMD EPYC).", "pydefect, finite-size charge corrections, 26 runs: 2 to 3 s each on 4 vCPUs, summing to 58 s.", "Its runs, timed or not, include those on the perfect crystal, and the semilocal search for the defect's structures."]}}